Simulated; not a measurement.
{"formula": "Sr6SnGe2", "space_group": "Immm", "property": "Bader charges", "method": {"name": "r²SCAN, with Bader's analysis of the density", "program": "our DFT code", "known_error": "In our tests on over 100 crystals, our DFT code's and VASP's mean charges of an element differed by 0.01 e in the median, and by about 0.3 e at most, in perchlorates, where our DFT code's match a calculation with all the electrons."}, "notes": ["Sites are numbered by element in the order of the structure's list, and are given only where an element's atoms differ by 0.05 e or more.", "A Bader charge is not an oxidation state: in a salt it's usually smaller, and in an alloy it also counts how the atoms share the space.", "Our own script averages the atoms' charges, and gives any maximum of the density on a bond between two like atoms of a non-metal or metalloid to those atoms.", "Electrons between the atoms, as in an electride, count as an atom's unless the density has a maximum there.", "The values leave out spin–orbit coupling."], "caution": "The crystal's structure or ground state is in some doubt; see the notes after the results.", "values": {"mean_charges_e": {"Sr": 1.19, "Sn": -2.31, "Ge": -2.03}, "charges_of_unlike_sites_e": {"Sr1": 1.13, "Sr2": 1.2, "Sr3": 1.25, "Sn1": -2.03, "Sn2": -2.59, "Ge1": -2.1, "Ge2": -1.96}, "mean_basin_volumes_Å3": {"Sr": 25.4, "Sn": 67.1, "Ge": 44.7}, "electrons_outside_the_atoms_per_formula_unit": 0.77}, "structure": {"cell": {"a": 10.429, "b": 10.862, "c": 11.502}, "sites": [["Sr", "8l", 0, 0.195, 0.242], ["Sr", "8m", 0.3165, 0, 0.335], ["Sr", "8n", 0.2807, 0.1778, 0], ["Sn", "2a", 0, 0, 0], ["Sn", "2c", 0.5, 0.5, 0], ["Ge", "4g", 0, 0.3315, 0], ["Ge", "4j", 0.5, 0, 0.1148]], "relaxed_in": "r²SCAN", "starting_structure": "a calculated one from the Alexandria database"}, "ground_state": {"method": "r²SCAN", "program": "our DFT code", "energy_above_hull_meV_per_atom": 85, "magnetic_order": "ferromagnetic", "kind_of_order_is_decided_in_this_method": false}, "notes_on_the_results": {"notes": ["The density has maxima away from the nuclei, whose 0.77 electrons per formula unit belong to no atom.", "The basins leave out 5% of the cell, where the density is under 0.001 electrons per bohr³ or belongs to no atom.", "The remaining notes are on the crystal's structure and ground state.", "The magnetic order is undecided, since a rougher run with opposed spins, which are slight within the atomic spheres, ended near or below parallel spins and wasn't followed up. DFT often gives a metal weak moments that the real one lacks, so this one's may not be real."]}, "run_times": {"this_property": ["Our DFT code, r²SCAN single point with Bader charges (18 atoms, 192 k-points, spin-polarised): 90 s on 16 vCPUs (Intel Xeon)."]}}